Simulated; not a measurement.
{"formula": "LiGaSe2", "space_group": "Pna2_1", "property": "lattice thermal conductivity", "of": {"temperature_K": 300}, "method": {"name": "the phonons' Boltzmann equation with three-phonon, four-phonon and isotope scattering, and wave-like tunnelling between branches, on forces from r²SCAN", "program": "The DFT code, phono3py 4.13 and FourPhonon 1.3, with our own scripts for the force constants", "known_error": "In our test of r²SCAN near 300 K on 44 crystals that are bonded in three dimensions, it lay typically 13% above single crystals' measured values and 50% above polycrystals', and one in ten was off by a factor of 2."}, "notes": ["The conductivity is a mean over directions, for the perfect lattice as it is at 0 K, whether or not that survives to this temperature.", "The force constants were fitted to the forces in 86 randomly displaced supercells, with Born charges found by perturbation theory with r²SCAN.", "The strongest bonds set the cubic forces' share, which says little of a loosely held atom.", "The carriers' medians are weighted by the heat that each mode carries, and that of the free path needn't be the product of the other two. These medians follow whichever modes still carry the heat, so more scattering can raise them.", "Branches are counted from the lowest at each wavevector.", "The phonons' mesh has 441 wavevectors, and a listed mode's share of the heat is that of all its equivalent wavevectors together. The modes nearest Γ also stand for the longer waves that the mesh misses, so their shares, and those of the lowest frequencies, depend on the mesh.", "Tunnelling between branches is in the conductivity, and is left out of the shares of the heat and of the medians.", "The grains' walls are taken to scatter every phonon. The values by axis within one grain include tunnelling.", "An element's sites are numbered in the order in which the structure lists them.", "Wavevectors q are in the reciprocal axes of the conventional cell.", "The remaining notes are on the crystal's structure and ground state.", "The gap in r²SCAN is typically 20 to 30% too narrow, by our tests."], "structure": {"cell": {"a": 6.878, "b": 8.278, "c": 6.591}, "sites": [["Li", "4a", 0.0875, 0.1218, 0], ["Ga", "4a", 0.0729, 0.626, 0.0032], ["Se", "4a", 0.0662, 0.6184, 0.3704], ["Se", "4a", 0.0937, 0.1346, 0.3871]], "relaxed_in": "r²SCAN", "starting_structure": "a measured one from the Crystallography Open Database"}, "values": {"conductivity_W_per_m_K": 7.7, "conductivity_by_axis_W_per_m_K": {"a": 7.5, "b": 7.1, "c": 8.5}, "isotopically_pure_conductivity_W_per_m_K": 7.9, "conductivity_in_100_nm_grains_W_per_m_K": 3.7, "conductivity_by_axis_within_one_100_nm_grain_W_per_m_K": {"a": 3.7, "b": 3.3, "c": 3.9}, "frequency_below_which_heat_is_carried_in_100_nm_grains_cm-1": {"50%": 49, "90%": 100}, "percent_of_heat_by_the_lowest_three_branches_in_100_nm_grains": 59, "lattice_thermal_diffusivity_mm2_per_s": 4.8, "isochoric_heat_capacity_MJ_per_m3_K": 1.61, "heat_carriers": {"median_free_path_nm": 130, "median_speed_km_per_s": 1.9, "median_lifetime_ps": 66, "percent_of_heat_capacity_that_carries_half_the_heat": 1.1}, "frequency_below_which_heat_is_carried_cm-1": {"50%": 36, "90%": 82}, "percent_of_heat_by_frequency_cm-1": {"0 to 20": 14, "20 to 40": 43, "40 to 60": 26, "60 to 80": 6, "80 to 100": 6, "100 to 120": 3, "over 120": 2}, "percent_of_heat_by_branch": {"1": 27, "2": 30, "3": 21, "4": 5, "5": 2, "6": 2, "7 to 48": 14}, "modes_that_carry_the_most_heat": [{"branch": 3, "at": "q = (0, 0, 1/9)", "equivalent_wavevectors": 2, "frequency_cm-1": 25, "speed_km_per_s": 4.2, "lifetime_ps": 140, "percent_of_heat": 2.7}, {"branch": 2, "at": "q = (1/7, 1/7, 1/9)", "equivalent_wavevectors": 8, "frequency_cm-1": 24, "speed_km_per_s": 2.3, "lifetime_ps": 130, "percent_of_heat": 2.6}, {"branch": 3, "at": "q = (0, 1/7, 1/9)", "equivalent_wavevectors": 4, "frequency_cm-1": 31, "speed_km_per_s": 3.7, "lifetime_ps": 79, "percent_of_heat": 2.1}, {"branch": 3, "at": "q = (1/7, 1/7, 0)", "equivalent_wavevectors": 4, "frequency_cm-1": 36, "speed_km_per_s": 3.7, "lifetime_ps": 71, "percent_of_heat": 2.1}, {"branch": 3, "at": "q = (1/7, 1/7, 1/9)", "equivalent_wavevectors": 8, "frequency_cm-1": 41, "speed_km_per_s": 3.5, "lifetime_ps": 44, "percent_of_heat": 2.0}, {"branch": 3, "at": "q = (1/7, 0, 1/9)", "equivalent_wavevectors": 4, "frequency_cm-1": 33, "speed_km_per_s": 3.6, "lifetime_ps": 70, "percent_of_heat": 1.9}, {"branch": 2, "at": "q = (1/7, 0, 1/9)", "equivalent_wavevectors": 4, "frequency_cm-1": 21, "speed_km_per_s": 2.5, "lifetime_ps": 140, "percent_of_heat": 1.8}, {"branch": 2, "at": "q = (0, 1/7, 0)", "equivalent_wavevectors": 2, "frequency_cm-1": 13, "speed_km_per_s": 2.2, "lifetime_ps": 320, "percent_of_heat": 1.8}], "heat_capacity_weighted_anharmonic_linewidth_percent_of_frequency": 1.0, "cubic_forces_at_classical_thermal_displacements_percent_of_harmonic": 21, "four_phonon_percent_of_heat_carrying_phonons_scattering": 13, "tunnelling_percent_of_conductivity": 1}, "ground_state": {"method": "r²SCAN", "program": "dft", "energy_above_hull_meV_per_atom": 0, "magnetic_order": "none"}, "notes_on_the_results": {"notes": ["The conductivity would be 16% higher without four-phonon scattering, and unchanged in the relaxation-time approximation.", "Our own correction for the longest sound waves, which phono3py's mesh samples poorly, gives 13% of the conductivity.", "By the fitted force constants, the lowest optical mode at Γ is 54 cm⁻¹, with 71% of its kinetic energy on Se (43% on Se2 and 28% on Se1) and 26% on Ga; and the lowest mode of the waves that double the cell, at q = (0, 0, 1/2), is 42 cm⁻¹, moving the atoms mostly along a, with 68% of its kinetic energy on Se (35% on Se1 and 33% on Se2) and 29% on Ga. A mode can be low because its atoms are heavy, so these shares needn't show which atom is held most loosely.", "A separate calculation of its harmonic spectrum, by frozen waves, found no imaginary mode at its own wavevectors."]}, "run_times": {"this_property": ["Drawing of randomly displaced supercells: 2 s on 4 vCPUs (Intel Xeon).", "r²SCAN single point, 61 runs: from 18 s (48 atoms, 6 k-points) to 3.9 min (80 atoms, 12 k-points) on 4 vCPUs, summing to 58 min.", "r²SCAN single point, 25 runs: from 9 s (64 atoms, 4 k-points) to 36 s (80 atoms, 2×2×2 k-mesh) on 16 vCPUs, summing to 7.7 min.", "r²SCAN single point, 4 runs (80 atoms): from 3 s (6 k-points) to 4 s (9 k-points) on one H100 GPU, summing to 14 s.", "r²SCAN DFPT permittivity and Born charges with their ground state (16 atoms, 48 k-points, further k-points of its own for the field's response): 26 s on 16 vCPUs (AMD EPYC).", "phono3py and FourPhonon, phonon Boltzmann transport with three-phonon scattering and randomly sampled four-phonon processes, after a fit of force constants to given forces (16 atoms, 441 three-phonon q-points): 3.3 min on 16 vCPUs (AMD EPYC).", "Together these used 6.9 vCPU-hours and 14 s of an H100."]}}